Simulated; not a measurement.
{"formula": "Rb2NaNpF6", "space_group": "C2/m", "property": "magnetic ground state among collinear orders", "method": {"name": "r²SCAN+U (U = 1 eV on Np)", "program": "dft", "known_error": "Our tests don't give its error for the magnetic order of a compound of Np or Pu, and it can choose the wrong order, or give one to a crystal that really has none."}, "notes": ["The moments are spins alone, and a site's is that within a sphere whose radius is about 0.4 of its atom's shortest bond.", "The values with spin–orbit coupling rest on a further run, with no atom moved and the spins started along c. All the others leave it out. A small change in an actinide's spin doesn't show that the coupling matters little.", "The moments on neptunium are the spins alone, without the orbital moment, which opposes the spin and is usually as large or larger. The real moments on neptunium, and their order, may be quite different, or they may vanish.", "With spin–orbit coupling a gap in r²SCAN+U is usually too narrow, so it needn't be nearer the real one than the gap without."], "caution": "Some of these results are doubtful; see the notes after them.", "structure": {"cell": {"a": 10.953, "b": 6.312, "c": 6.472, "beta": 124.24}, "sites": [["Rb", "4i", 0.2573, 0, 0.7711], ["Na", "2a", 0, 0, 0], ["Np", "2d", 0, 0.5, 0.5], ["F", "4i", 0.249, 0, 0.322], ["F", "8j", 0.0431, 0.2518, 0.7951]], "relaxed_in": "r²SCAN+U (U = 1 eV on Np)", "starting_structure": "a calculated one, made by putting other elements into a structure from the Materials Project or the Crystallography Open Database and relaxing it with the learned potential PET-OMat"}, "values": {"magnetic_order": "ferromagnetic", "kind_of_order_is_decided_in_this_method": false, "net_moment_μB_per_formula_unit": 4.0, "magnetisation_T": 0.25, "site_moments_μB": {"Np": 3.43}, "with_spin_orbit": {"sizes_of_spin_moments_μB": {"Np": 3.3}, "net_spin_moment_μB_per_formula_unit": 3.88}, "without_it_on_the_same_k_points": {"sizes_of_spin_moments_μB": {"Np": 3.43}, "net_spin_moment_μB_per_formula_unit": 4.0}, "list_of_orders": [{"order": "spins opposed in 2/3 of the Np–Np pairs at 6.32 Å and 1/3 at 6.48 Å", "energy_meV_per_magnetic_atom": -0.7}, {"order": "spins opposed in 2/3 of the Np–Np pairs at 6.32 Å and 2/3 at 6.48 Å", "energy_meV_per_magnetic_atom": -0.5}, {"order": "spins opposed in none of the Np–Np pairs at 6.32 Å and all at 6.48 Å", "energy_meV_per_magnetic_atom": -0.5}, {"order": "parallel spins", "energy_meV_per_magnetic_atom": 0}]}, "ground_state": {"method": "r²SCAN+U", "program": "dft", "energy_above_hull_meV_per_atom": 59}, "notes_on_the_results": {"notes": ["By their coarse meshes of k-points, the list's energies can be several meV off.", "The lowest orders that were compared lie within 1 meV per magnetic atom of each other, so in this method the crystal would order only below about 10 K, if at all, unless other pairs of spins couple more strongly.", "The crystal's relaxation began in space group I4/m with 10 atoms in the primitive cell, and didn't keep that symmetry.", "The magnetic order is undecided, since the lowest states are too close to rank with confidence. One of them has opposed spins and no net moment, and the values are for another.", "This is the lowest state found from six collinear starts. The list's distances and energies, per Np, are from rougher runs with fewer k-points, on the structure relaxed from parallel spins. With the full k-points, and relaxed only where that promised a gain, the best other state lies within 0.1 meV per Np of it. The gap depends on the order: in r²SCAN+U and on the same k-points, another state, with opposed spins and no net moment, has a gap that is 0.07 eV wider.", "The electrons with a U may settle in several states, and this is the lowest that a search found in this cell. The orbitals with a U have less symmetry than the starting structure, and the atoms were free to follow. An order of f orbitals can distort a crystal far more here than it really does. A run that starts from free atoms' orbitals, with high parallel spins, ends instead in another insulating state. That lies 40 meV per atom above the lowest state that a search of the orbitals finds, with both on a starting guess that a learned potential had relaxed and DFT hadn't."]}}